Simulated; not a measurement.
{"formula": "CrFe4Co10Ge5", "space_group": "R-3m", "property": "electric field gradients and quadrupole couplings", "method": {"name": "r²SCAN", "program": "dft", "known_error": "In our tests on 74 crystals, none a known magnet or with a U, 83 quadrupole couplings lay typically 10% from the measured ones, but small ones can be far off, and in four salts with nearly degenerate d orbitals Fe's Mössbauer splittings were mostly 1.6 to 3 times too large."}, "notes": ["The gradients are those of the magnetic state, whose order, uneven filling of the orbitals or slight distortion can give a site a gradient or an asymmetry that the structure's symmetry forbids. An NQR line leaves out the hyperfine field of that order, which would split it.", "The remaining notes are on the crystal's structure and ground state.", "r²SCAN can give a metal moments that are too large, or that the real one lacks, and can choose the wrong order."], "caution": "Some of these results are doubtful; see the notes after them.", "structure": {"cell": {"a": 4.029, "c": 49.355}, "sites": [["Cr", "3a", 0, 0, 0], ["Fe", "6c", 0, 0, 0.2001], ["Fe", "6c", 0, 0, 0.4], ["Co", "6c", 0, 0, 0.0508], ["Co", "6c", 0, 0, 0.15], ["Co", "6c", 0, 0, 0.2499], ["Co", "6c", 0, 0, 0.3509], ["Co", "6c", 0, 0, 0.4501], ["Ge", "3b", 0, 0, 0.5], ["Ge", "6c", 0, 0, 0.1001], ["Ge", "6c", 0, 0, 0.301]], "relaxed_in": "r²SCAN", "starting_structure": "a guess, made by putting other elements into another crystal's structure, and relaxing or resizing it with learned potentials"}, "values": {"sites": null}, "ground_state": {"method": "r²SCAN", "program": "dft", "energy_above_hull_meV_per_atom": 0, "magnetic_order": "ferromagnetic"}, "notes_on_the_results": {"notes": ["The gradients are for atoms at rest. Vzz is the tensor's principal value of largest size, in 10²¹ V/m², and η its asymmetry. C_Q is the size of eQVzz/h, for ⁵⁹Co, which has spin 7/2 and Q = +420 mb (Stone, IAEA, INDC(NDS)-0833, 2021). A site's number counts its element's sites in the structure's order. None is given as a value, since a gradient at Co didn't settle.", "At Co1, Vzz = −0.91 along c (along its bonds to Cr and Ge) and η = 0, so ⁵⁹Co has C_Q = 9.20 MHz and its highest NQR line at 1.97 MHz. A coarser mesh of k-points changes it by 7%.", "At Co2, Vzz = −0.112 along c (along its bonds to Fe and Ge) and η = 0, so ⁵⁹Co has C_Q = 1.13 MHz and its highest NQR line at 0.243 MHz. A coarser mesh of k-points changes it by 11%.", "At Co3, Vzz = +0.27 along c (along its bonds to Fe and Ge) and η = 0, so ⁵⁹Co has C_Q = 2.76 MHz and its highest NQR line at 0.592 MHz. A coarser mesh of k-points changes it by 18%.", "At Co4, Vzz = +0.99 along c (along its bonds to Fe and Ge) and η = 0, so ⁵⁹Co has C_Q = 10.1 MHz and its highest NQR line at 2.16 MHz.", "The gradient at Co5 didn't settle, since its Vzz of about −0.01 changes by 0.05 on a coarser mesh of k-points.", "By Löwdin's projections, Co1's d orbitals hold 7.93 electrons, and dxy + dx²−y² − (dxz + dyz)/2 − dz² is −0.01, with z along the axis of Vzz; Co3's d orbitals hold 7.93 electrons, and dxy + dx²−y² − (dxz + dyz)/2 − dz² is 0.00, with z along the axis of Vzz; Co4's d orbitals hold 7.94 electrons, and dxy + dx²−y² − (dxz + dyz)/2 − dz² is +0.02, with z along the axis of Vzz. These counts move charge from anions to cations, so they compare only between sites with like neighbours, and to about 0.03 electron. A positive imbalance makes Vzz more positive, but uneven p orbitals, which aren't counted, often outweigh it.", "Vzz at other sites: Cr −0.33, Fe1 −0.09, Fe2 +0.05, Ge1 +0.32, Ge2 −1.35, Ge3 +1.53. Vzz at Cr is unsure, since it changes much with the k-points.", "At another element's site that isn't called unsure, a coarser mesh of k-points may change the gradient by up to a quarter, or by 0.04 × 10²¹ V/m² where it is small."]}, "run_times": {"this_property": ["r²SCAN single point with electric field gradients, 2 runs (20 atoms, spin-polarised): 1.7 min (1,024 k-points) and 1.8 min (400 k-points) on 16 vCPUs.", "r²SCAN single point (20 atoms, 1,323 k-points, spin-polarised): 2.5 min on 16 vCPUs (AMD EPYC).", "Together these used 97 vCPU-minutes."]}}